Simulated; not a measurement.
{"formula": "Cu4O3", "space_group": "I4_1/amd", "property": "shifts of the vibrations at Γ with pressure", "method": {"name": "harmonic modes at Γ, from force constants by displacements in r²SCAN, in cells with 2% less and more volume, with the shape and atoms relaxed, in the same magnetic order", "program": "The DFT code, with our own scripts for the modes and their slopes", "known_error": "We haven't tested a magnet's slopes against measurement, but in 14 insulators without moments, half of 62 measured slopes, all under 10 cm⁻¹ per GPa, were met within 0.4."}, "notes": ["A Grüneisen parameter is −d ln ν/d ln V, and a slope is that times the frequency over the bulk modulus, both at zero pressure and 0 K.", "In our tests, two codes' Grüneisen parameters differed by up to 0.15 for lines above 170 cm⁻¹, and mostly by up to 0.4 for those from 90 to 150, and none under 90 was compared. For a line near 90 cm⁻¹ that pressure softens fast, they were −5.9 and −4.4.", "Polar modes are taken at their transverse frequencies.", "The magnetic order lowers the symmetry, and so splits some lines. Their means are given.", "The remaining notes are on the crystal's structure and ground state.", "r²SCAN binds monovalent Cu in oxides too weakly against divalent Cu and the metal, by about 0.1 eV for each Cu atom in our test against measurement. So it makes Cu₂O unstable against CuO and Cu, though the real one is stable.", "r²SCAN can choose the wrong magnetic order, or give one to a crystal that really has none."], "caution": "The crystal's structure or ground state is in some doubt; see the notes after the results.", "structure": {"origin_choice": 2, "cell": {"a": 5.799, "c": 9.846}, "sites": [["Cu", "8c", 0, 0, 0], ["Cu", "8d", 0, 0, 0.5], ["O", "4a", 0, 0.75, 0.125], ["O", "8e", 0, 0.25, 0.1366]], "relaxed_in": "r²SCAN", "starting_structure": "a measured one from the Crystallography Open Database"}, "values": {"highest_mode_slope_cm-1_per_GPa": 6.8, "highest_mode_gruneisen_parameter": 1.36, "least_gruneisen_parameter_of_modes_from_50_cm-1": -0.6, "modes": [{"frequency_cm-1": 59, "symmetry": "Eu", "allowed_in": "infrared", "gruneisen_parameter": -0.2, "slope_cm-1_per_GPa": -0.1, "kinetic_energy_and_motion": "Cu 92%"}, {"frequency_cm-1": 73, "symmetry": "B2u", "allowed_in": "neither Raman nor infrared", "gruneisen_parameter": 0.3, "slope_cm-1_per_GPa": 0.2, "kinetic_energy_and_motion": "Cu 98%"}, {"frequency_cm-1": 103, "symmetry": "Eu", "allowed_in": "infrared", "gruneisen_parameter": 0.5, "slope_cm-1_per_GPa": 0.4, "kinetic_energy_and_motion": "Cu 94%"}, {"frequency_cm-1": 104, "symmetry": "B1u", "allowed_in": "neither Raman nor infrared", "gruneisen_parameter": 0.0, "slope_cm-1_per_GPa": 0.0, "kinetic_energy_and_motion": "Cu 100%"}, {"frequency_cm-1": 113, "symmetry": "A1u", "allowed_in": "neither Raman nor infrared", "gruneisen_parameter": -0.1, "slope_cm-1_per_GPa": -0.1, "kinetic_energy_and_motion": "Cu 100%"}, {"frequency_cm-1": 124, "symmetry": "Eu", "allowed_in": "infrared", "gruneisen_parameter": 0.0, "slope_cm-1_per_GPa": 0.0, "kinetic_energy_and_motion": "Cu 86%"}, {"frequency_cm-1": 133, "symmetry": "B1u", "allowed_in": "neither Raman nor infrared", "gruneisen_parameter": -0.6, "slope_cm-1_per_GPa": -0.6, "kinetic_energy_and_motion": "Cu 100%"}, {"frequency_cm-1": 134, "symmetry": "A2u", "allowed_in": "infrared", "gruneisen_parameter": -0.3, "slope_cm-1_per_GPa": -0.3, "kinetic_energy_and_motion": "Cu 96%"}, {"frequency_cm-1": 144, "symmetry": "A1u", "allowed_in": "neither Raman nor infrared", "gruneisen_parameter": -0.1, "slope_cm-1_per_GPa": -0.1, "kinetic_energy_and_motion": "Cu 100%"}, {"frequency_cm-1": 164, "symmetry": "B2u", "allowed_in": "neither Raman nor infrared", "gruneisen_parameter": -0.1, "slope_cm-1_per_GPa": -0.1, "kinetic_energy_and_motion": "Cu 85%, O 15%"}, {"frequency_cm-1": 167, "symmetry": "Eu", "allowed_in": "infrared", "gruneisen_parameter": 0.0, "slope_cm-1_per_GPa": 0.0, "kinetic_energy_and_motion": "Cu 92%"}, {"frequency_cm-1": 203, "symmetry": "Eu", "allowed_in": "infrared", "gruneisen_parameter": 0.48, "slope_cm-1_per_GPa": 0.7, "kinetic_energy_and_motion": "Cu 91%"}, {"frequency_cm-1": 231, "symmetry": "A2u", "allowed_in": "infrared", "gruneisen_parameter": 0.36, "slope_cm-1_per_GPa": 0.6, "kinetic_energy_and_motion": "Cu 87%"}, {"frequency_cm-1": 311, "symmetry": "Eg", "allowed_in": "Raman", "gruneisen_parameter": 2.12, "slope_cm-1_per_GPa": 5.0, "kinetic_energy_and_motion": "O 100%; stretches Cu–O"}, {"frequency_cm-1": 316, "symmetry": "B2u", "allowed_in": "neither Raman nor infrared", "gruneisen_parameter": 1.62, "slope_cm-1_per_GPa": 3.9, "kinetic_energy_and_motion": "Cu 97%"}, {"frequency_cm-1": 324, "symmetry": "A2u", "allowed_in": "infrared", "gruneisen_parameter": 1.62, "slope_cm-1_per_GPa": 4.0, "kinetic_energy_and_motion": "Cu 97%"}, {"frequency_cm-1": 361, "symmetry": "B2u", "allowed_in": "neither Raman nor infrared", "gruneisen_parameter": 1.41, "slope_cm-1_per_GPa": 3.8, "kinetic_energy_and_motion": "Cu 100%"}, {"frequency_cm-1": 449, "symmetry": "B1g", "allowed_in": "Raman", "gruneisen_parameter": 2.0, "slope_cm-1_per_GPa": 6.8, "kinetic_energy_and_motion": "O 100%; stretches Cu–O"}, {"frequency_cm-1": 467, "symmetry": "Eu", "allowed_in": "infrared", "gruneisen_parameter": 1.82, "slope_cm-1_per_GPa": 6.4, "kinetic_energy_and_motion": "O 83%, Cu 17%; stretches Cu–O"}, {"frequency_cm-1": 475, "symmetry": "Eg", "allowed_in": "Raman", "gruneisen_parameter": 1.42, "slope_cm-1_per_GPa": 5.1, "kinetic_energy_and_motion": "O 100%; stretches Cu–O"}, {"frequency_cm-1": 526, "symmetry": "A1g", "allowed_in": "Raman", "gruneisen_parameter": 1.68, "slope_cm-1_per_GPa": 6.7, "kinetic_energy_and_motion": "O 100%; stretches Cu–O"}, {"frequency_cm-1": 530, "symmetry": "Eg", "allowed_in": "Raman", "gruneisen_parameter": 0.69, "slope_cm-1_per_GPa": 2.8, "kinetic_energy_and_motion": "O 100%; stretches Cu–O"}, {"frequency_cm-1": 543, "symmetry": "Eu", "allowed_in": "infrared", "gruneisen_parameter": 1.45, "slope_cm-1_per_GPa": 6.0, "kinetic_energy_and_motion": "O 80%, Cu 20%; stretches Cu–O"}, {"frequency_cm-1": 597, "symmetry": "A2u", "allowed_in": "infrared", "gruneisen_parameter": 1.66, "slope_cm-1_per_GPa": 7.5, "kinetic_energy_and_motion": "O 77%, Cu 23%; stretches Cu–O"}, {"frequency_cm-1": 620, "symmetry": "B2u", "allowed_in": "neither Raman nor infrared", "gruneisen_parameter": 1.52, "slope_cm-1_per_GPa": 7.1, "kinetic_energy_and_motion": "O 80%, Cu 20%; stretches Cu–O"}, {"frequency_cm-1": 624, "symmetry": "B1g", "allowed_in": "Raman", "gruneisen_parameter": 1.29, "slope_cm-1_per_GPa": 6.1, "kinetic_energy_and_motion": "O 100%; stretches Cu–O"}, {"frequency_cm-1": 628, "symmetry": "Eu", "allowed_in": "infrared", "gruneisen_parameter": 0.91, "slope_cm-1_per_GPa": 4.3, "kinetic_energy_and_motion": "O 76%, Cu 24%; stretches Cu–O"}, {"frequency_cm-1": 668, "symmetry": "A2u", "allowed_in": "infrared", "gruneisen_parameter": 1.36, "slope_cm-1_per_GPa": 6.8, "kinetic_energy_and_motion": "O 87%; stretches Cu–O"}], "bulk_modulus_GPa": 132, "percent_change_of_axes_for_1_percent_of_volume": {"a": 0.49, "c": 0.02}}, "ground_state": {"method": "r²SCAN", "program": "dft", "energy_above_hull_meV_per_atom": 13, "magnetic_order": "antiferromagnetic"}, "notes_on_the_results": {"notes": ["A separate calculation of its harmonic spectrum, by frozen waves, found no imaginary mode at its own wavevectors.", "The remaining notes are on the crystal's structure and ground state.", "In its magnetic order, a distortion strains the crystal by up to 0.4% and shifts atoms by up to 0.02 Å, which is averaged out in the structure that is given.", "Without a U, the gap in r²SCAN of a compound with moments on an open d shell can be several times too narrow."]}, "run_times": {"this_property": ["r²SCAN relaxation in a fixed cell, 6 runs (28 atoms, 128 k-points, spin-polarised): from 32 s (2 steps) to 77 s (5 steps) on 16 vCPUs (AMD EPYC), summing to 6.2 min.", "r²SCAN finite-difference Γ-point phonons with their ground state, 3 runs (28 atoms, 128 k-points, spin-polarised): 67 to 74 min each on 16 vCPUs (AMD EPYC), summing to 3.5 h.", "Together these used 57 vCPU-hours."]}}